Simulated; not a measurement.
{"formula": "C10H4Cl4O2", "space_group": "I4_1/a", "property": "Bader charges", "method": {"name": "r²SCAN+rVV10, with Bader's analysis of an all-electron density by linearised augmented plane waves (LAPW), on the structure that was relaxed by PAW", "program": "dft", "known_error": "We give no figure for the error by LAPW, which is used since the crystal has a C–C bond under 1.3 Å. How the electrons of a short C–C bond, triple or double, are divided between its two carbons is sensitive to the method and the basis, so those carbons' own charges are less sure than an element's mean."}, "notes": ["Sites are numbered by element in the order of the structure's list, and are given only where an element's atoms differ by 0.05 e or more.", "A Bader charge is not an oxidation state: in a salt it's usually smaller, and in an alloy it also counts how the atoms share the space.", "Our own script averages the atoms' charges, and gives any maximum of the density on a bond between two like atoms of a non-metal or metalloid to those atoms.", "The remaining notes are on the crystal's structure and ground state.", "In a crystal of molecules, the gap in r²SCAN+rVV10 was typically 35 to 45% narrower than by G₀W₀ in our tests."], "values": {"mean_charges_e": {"C": 0.13, "H": 0.42, "O": -1.15, "Cl": -0.18}, "charges_of_unlike_sites_e": {"C1": 0.13, "C2": 0.68, "C3": 0.14, "C4": -0.25, "C5": -0.03, "H1": 0.66, "H2": 0.19}, "mean_basin_volumes_Å3": {"C": 11.4, "H": 3.8, "O": 14.9, "Cl": 29.3}}, "structure": {"origin_choice": 2, "cell": {"a": 16.443, "c": 8.557}, "sites": [["C", "16f", 0.0178, 0.0652, 0.3957], ["C", "16f", 0.0494, 0.4224, 0.5149], ["C", "16f", 0.0623, 0.4977, 0.6144], ["C", "16f", 0.1258, 0.4009, 0.4374], ["C", "16f", 0.1312, 0.0598, 0.8669], ["H", "16f", 0.0656, 0.3145, 0.6211], ["H", "16f", 0.1142, 0.0026, 0.9157], ["O", "16f", 0.0249, 0.359, 0.6182], ["Cl", "16f", 0.0351, 0.1474, 0.2768], ["Cl", "16f", 0.138, 0.4865, 0.7504]], "relaxed_in": "r²SCAN+rVV10", "starting_structure": "a measured one from the Crystallography Open Database"}, "ground_state": {"method": "r²SCAN+rVV10", "program": "dft", "energy_above_hull_meV_per_atom": 520, "magnetic_order": "none"}, "notes_on_the_results": {"notes": ["The DFT code warned that the density is so flat near the carbons of a short C–C bond that a maximum could easily appear or vanish there, and that even a small error or strain could then change such an atom's charge by over 1 e.", "The basins leave out 5% of the cell, where the density is under 0.001 electrons per bohr³.", "The remaining notes are on the crystal's structure and ground state.", "Its volume ends 7% smaller than in the measured structure from which it began. The calculation leaves out thermal and zero-point expansion."]}, "run_times": {"this_property": ["r²SCAN+rVV10 all-electron LAPW single point with Bader charges (80 atoms, 45 k-points): 7.3 min on 16 vCPUs (Intel Xeon)."]}}